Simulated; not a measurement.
{"formula": "Ba2AuP3", "space_group": "P2_1/c", "property": "refractive index and optical absorption", "method": {"name": "r²SCAN+rVV10 by independent particles, moved to HSE06's gap, without excitons, local fields, phonons or spin–orbit coupling", "program": "dft", "known_error": "In our tests on 54 crystals with direct gaps over 1.2 eV, it missed the refractive index measured below the gap by 3% on average, while Abbe numbers were about a quarter too high, and absorption near the edge was often only half the measured."}, "notes": ["Local fields, which are strong in a molecule or a molecular ion, would lower the index most along its bonds, and can halve the birefringence. If p, d or f levels of Au form a band edge, spin–orbit coupling mixes them, which can brighten a weak or forbidden transition, though not one that parity forbids, and can shrink the spread between polarisations.", "Coordinates of k are in the reciprocal axes of the conventional cell."], "caution": "The crystal's structure or ground state is in some doubt; see the notes after the results.", "structure": {"cell": {"a": 6.516, "b": 7.207, "c": 13.066, "beta": 91.95}, "sites": [["Ba", "4e", 0.1238, 0.2342, 0.1706], ["Ba", "4e", 0.3363, 0.7416, 0.0598], ["Au", "4e", 0.3712, 0.5859, 0.3139], ["P", "4e", 0.1791, 0.1238, 0.9216], ["P", "4e", 0.1664, 0.073, 0.3982], ["P", "4e", 0.409, 0.5791, 0.8106]], "relaxed_in": "r²SCAN+rVV10", "starting_structure": "a guess, made by putting other elements into another crystal's structure, and relaxing or resizing it with learned potentials"}, "values": {"refractive_index_at_long_wavelengths": 3.57, "electronic_permittivity": 12.7, "refractive_index_at_589_nm": 3.9, "refractive_index_at_589_nm_by_polarisation": {"at 44° from a": 2.56, "at 42° from c": 3.92, "along b": 4.92}, "birefringence_at_long_wavelengths": 0.796, "birefringence_at_589_nm": 2.362, "abbe_number": null, "onset_of_direct_absorption_at_1_per_μm_eV": 1.01, "onset_above_band_gap_eV": 0.14, "onset_of_direct_absorption_at_10_per_μm_eV": 1.5, "direct_absorption_at_589_nm_per_μm": 34, "efficiency_of_an_ideal_solar_cell_0.5_μm_thick_by_direct_absorption_percent": 25.5}, "ground_state": {"method": "r²SCAN+rVV10", "program": "dft", "energy_above_hull_meV_per_atom": 0, "magnetic_order": "none"}, "notes_on_the_results": {"notes": ["Every transition is moved up by 0.37 eV, which makes the least direct gap 0.97 eV, as in HSE06. The band gap in HSE06 is 0.88 eV, and without phonons nothing is absorbed between the two.", "The transition across r²SCAN+rVV10's least direct gap, at a point near k = (0.5, 0.42, 0), is weak: its Kane energy 2|p|²/m is 0.22 eV, as a mean over polarisations. The first transition at that point whose mean Kane energy is 1 eV or more lies 1.11 eV higher.", "Some polarisation reaches 1 per μm at 0.97 eV, and at 1.24 eV all of them do, a spread of 0.27 eV. The first polarisation lies at 24° from c and the last along b, 90° apart.", "Up to 8 eV, the mean ε₂, smoothed, has a peak of 13 at 2.4 eV.", "Light of 589 nm lies above the direct gap, so the index there is the real part of a complex one, which we haven't tested and which can change fast with the wavelength. The mean index doesn't rise from 656 nm to 486, where it is 4.12 and 3.44, so it has no Abbe number.", "Sunlight (AM1.5G) offers 52.1 mA/cm² above the band gap of 0.88 eV, of which a film 500 nm thick on a mirror, with no reflection at its front, absorbs 47.1 by direct transitions. With only the radiative loss of a perfect absorber with that gap, a film's efficiency would be 25.5%.", "The onsets share the error of HSE06's gap. In our tests on 27 semiconductors to which it gave under 1 eV, HSE06 missed the measured gap by 0.2 eV on average.", "The remaining notes are on the crystal's structure and ground state.", "At its size, the gap in r²SCAN+rVV10 is typically 20 to 40% too narrow, by our tests, and can be under half the real one."]}, "run_times": {"this_property": ["HSE06 single point with band energies (24 atoms, 24 k-points, bands at 11 k-points): 38 s on 32 vCPUs (AMD EPYC).", "r²SCAN+rVV10 single point with independent-particle optics, 2 runs (24 atoms, 75 k-points): 36 s (1 k-point for the optics, 76 empty bands) and 15 min (151 empty bands) on 16 vCPUs (AMD EPYC).", "Together these used 4.4 vCPU-hours."]}}